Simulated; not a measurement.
{"series": "Responses to fields and strains: Fluorite oxides with 4 Tm on cation sites and 2 anion vacancies, in a cell of 32 formula units, stress-free", "what_changes": "the host", "about": "These values are gathered from the members' own records, and the series may have further members that aren't given here. A pair of members is compared in the methods that have both. The methods disagree on it if two put it in opposite orders, each by more than any stated margin, and it's otherwise too close to tell if one is within that margin. Signs are counted likewise. A percentage is null where the mean size is within the margin. Agreement between methods doesn't show that they're right.", "quantities": [{"quantity": "the polar phase's mean static permittivity", "methods_and_checks": ["DFT, for one domain at 0 K, from structures that the learned potential PET-MAD proposed. Each functional has its own relaxations. Against measurements, the static permittivity of stress-free cells in r²SCAN+rVV10 had errors of −31 to +145% (8 values) in HfO2 and its alloys and −11 to +27% (6 values) in ZrO2 and its alloys."], "members": [{"member": "Hf0.5Zr0.5O2", "r²SCAN+rVV10": 24.1, "r²SCAN": 24.6, "PBEsol": 25.7, "LDA": 24.9, "HSE06": 24.0}, {"member": "HfO2", "r²SCAN+rVV10": 21.9, "r²SCAN": 22.1, "PBEsol": 23.5, "LDA": 22.6, "HSE06": 21.6}, {"member": "ZrO2", "note": "In r²SCAN, LDA and HSE06 the polar cell lies 25 to 27% of the way from the pure phase to the tetragonal phase, so its piezoelectric constants can be far from an undistorted one's.", "r²SCAN+rVV10": 30.3, "r²SCAN": 32.7, "PBEsol": 30.8, "LDA": 29.9, "HSE06": 30.6}], "agreement": {"margin": 0.3, "all methods": {"on_each_member's_sign": {"agree": 3, "disagree": 0}, "on_each_pair's_order": {"agree": 3, "disagree": 0}}, "r²SCAN against r²SCAN+rVV10": {"on_each_member's_sign": {"agree": 3, "disagree": 0}, "on_each_pair's_order": {"agree": 3, "disagree": 0}, "mean_difference": 1.03, "mean_absolute_difference_as_percent_of_the_mean_size": 4.1, "mean_absolute_difference_in_changes_between_members_as_percent_of_their_mean_size": 26.2}, "PBEsol against r²SCAN+rVV10": {"on_each_member's_sign": {"agree": 3, "disagree": 0}, "on_each_pair's_order": {"agree": 3, "disagree": 0}, "mean_difference": 1.23, "mean_absolute_difference_as_percent_of_the_mean_size": 4.8, "mean_absolute_difference_in_changes_between_members_as_percent_of_their_mean_size": 13.1}, "LDA against r²SCAN+rVV10": {"on_each_member's_sign": {"agree": 3, "disagree": 0}, "on_each_pair's_order": {"agree": 3, "disagree": 0}, "mean_difference": 0.367, "mean_absolute_difference_as_percent_of_the_mean_size": 2.5, "mean_absolute_difference_in_changes_between_members_as_percent_of_their_mean_size": 14.3}, "HSE06 against r²SCAN+rVV10": {"on_each_member's_sign": {"agree": 3, "disagree": 0}, "on_each_pair's_order": {"agree": 3, "disagree": 0}, "mean_difference": -0.0333, "mean_absolute_difference_as_percent_of_the_mean_size": 0.9, "mean_absolute_difference_in_changes_between_members_as_percent_of_their_mean_size": 7.1}}}, {"quantity": "the polar phase's e33, in C/m²", "methods_and_checks": ["DFT, for one domain at 0 K, from structures that the learned potential PET-MAD proposed. Each functional has its own relaxations. Signs are for an axis along the polarisation, as counted from the fluorite structure. This quantity wasn't checked against measurements in HfO2 or ZrO2."], "members": [{"member": "Hf0.5Zr0.5O2", "r²SCAN": -0.52, "PBEsol": -0.59, "LDA": -0.74, "HSE06": -0.42}, {"member": "HfO2", "r²SCAN": -0.64, "PBEsol": -0.59, "LDA": -0.76, "HSE06": -0.56}, {"member": "ZrO2", "note": "In r²SCAN, LDA and HSE06 the polar cell lies 25 to 27% of the way from the pure phase to the tetragonal phase, so its piezoelectric constants can be far from an undistorted one's.", "r²SCAN": -0.16, "PBEsol": -0.46, "LDA": -0.47, "HSE06": 0.18}]}, {"quantity": "the polar phase's d33 with its plane clamped, in pm/V", "methods_and_checks": ["DFT, for one domain at 0 K, from structures that the learned potential PET-MAD proposed. Each functional has its own relaxations. Signs are for an axis along the polarisation, as counted from the fluorite structure. This quantity wasn't checked against measurements in HfO2 or ZrO2."], "members": [{"member": "Hf0.5Zr0.5O2", "r²SCAN": -1.18, "PBEsol": -1.41, "LDA": -1.72, "HSE06": -0.86}, {"member": "HfO2", "r²SCAN": -1.5, "PBEsol": -1.28, "LDA": -1.73, "HSE06": -1.25}, {"member": "ZrO2", "note": "In r²SCAN, LDA and HSE06 the polar cell lies 25 to 27% of the way from the pure phase to the tetragonal phase, so its piezoelectric constants can be far from an undistorted one's.", "r²SCAN": -0.28, "PBEsol": -1.55, "LDA": -1.23, "HSE06": 0.66}]}, {"quantity": "the tetragonal phase's mean static permittivity", "methods_and_checks": ["DFT, for one domain at 0 K, from structures that the learned potential PET-MAD proposed. Each functional has its own relaxations. Against measurements, the static permittivity of stress-free cells in r²SCAN+rVV10 had errors of −31 to +145% (8 values) in HfO2 and its alloys and −11 to +27% (6 values) in ZrO2 and its alloys."], "members": [{"member": "Hf0.5Zr0.5O2", "note": "In r²SCAN+rVV10, r²SCAN, PBEsol and HSE06 the tetragonal cell has distorted with the cell's own period, and only 76% of the Hf and Zr that could have eight bonds keep them. That can halve its permittivity.", "r²SCAN+rVV10": 32.0, "r²SCAN": 40.8, "PBEsol": 33.7, "LDA": 30.7, "HSE06": 31.8}, {"member": "HfO2", "note": "In r²SCAN+rVV10 it's nearer to the cubic phase than to the tetragonal one. In every method the tetragonal cell has distorted with the cell's own period, and only 24 to 52% of the Hf and Zr that could have eight bonds keep them. That can halve its permittivity. In r²SCAN+rVV10 the tetragonal cell would deform if it were wholly free, so its permittivity is only that of a held cell. The other methods weren't tested for that. The tetragonal phase's atoms moved further after its cell was relaxed, which leaves a stress of 0.7 GPa in r²SCAN+rVV10.", "PBEsol": 28.9, "LDA": 29.7, "HSE06": 26.6}, {"member": "ZrO2", "r²SCAN+rVV10": 33.1, "r²SCAN": 35.0, "PBEsol": 35.7, "LDA": 32.8, "HSE06": 34.1}]}, {"quantity": "the monoclinic phase's mean static permittivity", "methods_and_checks": ["DFT, for one domain at 0 K, from structures that the learned potential PET-MAD proposed. Each functional has its own relaxations. Against measurements, the static permittivity of stress-free cells in r²SCAN+rVV10 had errors of −31 to +145% (8 values) in HfO2 and its alloys and −11 to +27% (6 values) in ZrO2 and its alloys."], "members": [{"member": "Hf0.5Zr0.5O2", "r²SCAN+rVV10": 18.0, "r²SCAN": 18.4, "PBEsol": 18.8, "LDA": 17.9, "HSE06": 17.7}, {"member": "HfO2", "r²SCAN+rVV10": 16.9, "r²SCAN": 17.3, "PBEsol": 17.8, "LDA": 17.0, "HSE06": 16.7}, {"member": "ZrO2", "r²SCAN+rVV10": 18.6, "r²SCAN": 19.0, "PBEsol": 19.4, "LDA": 18.3, "HSE06": 18.4}], "agreement": {"margin": 0.2, "all methods": {"on_each_member's_sign": {"agree": 3, "disagree": 0}, "on_each_pair's_order": {"agree": 3, "disagree": 0}}, "r²SCAN against r²SCAN+rVV10": {"on_each_member's_sign": {"agree": 3, "disagree": 0}, "on_each_pair's_order": {"agree": 3, "disagree": 0}, "mean_difference": 0.4, "mean_absolute_difference_as_percent_of_the_mean_size": 2.2, "mean_absolute_difference_in_changes_between_members_as_percent_of_their_mean_size": 0.0}, "PBEsol against r²SCAN+rVV10": {"on_each_member's_sign": {"agree": 3, "disagree": 0}, "on_each_pair's_order": {"agree": 3, "disagree": 0}, "mean_difference": 0.833, "mean_absolute_difference_as_percent_of_the_mean_size": 4.7, "mean_absolute_difference_in_changes_between_members_as_percent_of_their_mean_size": 5.9}, "LDA against r²SCAN+rVV10": {"on_each_member's_sign": {"agree": 3, "disagree": 0}, "on_each_pair's_order": {"agree": 3, "disagree": 0}, "mean_difference": -0.1, "mean_absolute_difference_as_percent_of_the_mean_size": 0.9, "mean_absolute_difference_in_changes_between_members_as_percent_of_their_mean_size": 23.5}, "HSE06 against r²SCAN+rVV10": {"on_each_member's_sign": {"agree": 3, "disagree": 0}, "on_each_pair's_order": {"agree": 3, "disagree": 0}, "mean_difference": -0.233, "mean_absolute_difference_as_percent_of_the_mean_size": 1.3, "mean_absolute_difference_in_changes_between_members_as_percent_of_their_mean_size": 5.9}}}]}